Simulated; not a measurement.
{"material": "anatase TiO₂, as a (100) film at −1% biaxial strain", "wanted": "its permittivity, soft modes and gap, as a capacitor's dielectric", "series": ["anatase TiO₂, as a (hkl) film at −1% biaxial strain: the film's plane changes", "anatase TiO₂, as a (100) film under biaxial strain: the strain changes"], "method": "Plane-wave PAW DFT in VASP 6.6.1 (a patched build, r10), at 0 K and without spin, in a neutral periodic cell, Ti₈O₁₆. It has a cutoff of 600 eV, mostly the GW potentials, a correction for Pulay stress, and 8 k-points, moved a quarter of a step off Γ. The learned potential PET-MAD searched for distortions from 33 shaken starts, and PBEsol relaxed its lowest minimum. Each functional relaxed the atoms and the lattice itself, and went on downhill wherever a vibration at Γ was unstable, alone or with a strain, whose stiffness was taken from the learned potential. So only distortions with this cell's period were tried. The film is a bulk cell with no surfaces, which can stretch and shear out of its plane. Its strain is counted from the stress-free cell's lattice in the same functional, made tetragonal at its own volume, and is positive in tension. Force constants are by central differences: along all 69 directions in PBEsol, and along the soft and polar ones (15 in r²SCAN+rVV10 and 15 in the LDA) in the others, with PBEsol's between the rest. Optical permittivities and Born charges are by perturbation theory, which VASP doesn't have for meta-GGAs. So each permittivity that is labelled r²SCAN+rVV10 has that functional's structure and forces, but PBEsol's optical part and Born charges on that structure. For fields of 1 MV/cm, the atoms are relaxed at fixed strain under the field's forces on their zero-field Born charges, with the symmetry that the field leaves. Gaps are on a finer mesh through Γ. A hybrid's is for the r²SCAN+rVV10 structure, as PBEsol's gap there plus the hybrid's change from it on a coarse mesh. The dielectric-dependent hybrid is PBE0 with its share of exact exchange set to 1 over PBEsol's mean optical permittivity there.", "definitions": "Permittivities are relative and at fixed strain, for one domain with classical ions at 0 K, and have no part from moving walls, hopping defects or carriers. a, b and c are the conventional axes of the ideal anatase structure, as this cell deforms them. Where it shears them, values along a, b and c are along the three perpendicular directions that lie nearest to them. A mean is a third of the trace. A numerical range is for every force constant being 0.1 eV/Å² stiffer or softer, and a permittivity is given as over a value where a direction that carries a dipole is too flat to resolve. The permittivity between two fields is the change in electric displacement over the change in field, each applied to the relaxed cell. An axis's soft mode is the lowest transverse vibration that gives at least a tenth of the ions' permittivity along it, or else the one that gives most. Where several give about a tenth, a slight change in the forces can change which that is. Even with no strain, a film's plane can split equal vibrations, and so their share. A negative frequency is an imaginary one. A polar distortion is one that allows a polarisation which the ions on their ideal sites wouldn't, and may be only a dopant's off-centring. Shifts are from the nearest ideal sites, less the anions' mean shift. Their polarisation has no part from the electrons, and includes that of the atoms that move around a dopant or vacancy, which isn't ferroelectricity. Space groups hold within 0.012 Å, and coordinations are Hoppe's effective ones. A cell's framework is the bonds of the cations on Ti's sites, up to 1.3 times each one's mean length. The cell counts as its phase while it keeps most of the ideal framework's bonds, gains few others, and keeps roughly its shape, so it may be tilted, distorted, or rebuilt around a dopant.", "known_errors": ["Against measurements, where the first method is judged by marks that were set beforehand. In these checks alone, a cell with any polar distortion counts as having a 1/ε of 0, since none of the measured crystals is ferroelectric.", "1/ε of rutile, anatase, SnO₂ and GeO₂ at room temperature, in r²SCAN+rVV10, PBEsol and the LDA: 7 values are off by a mean 27%, 31% and 21%, or with signs −23%, −31% and −19% (mark 20%). That misses.", "1/ε of rutile, titanates and BaZrO₃ under 50 K, in r²SCAN+rVV10, PBEsol and the LDA: 6 values are off by a mean 32%, 49% and 31%, or with signs −27%, −49% and −2.7% (mark 20%). That misses.", "1/ε between undoped oxides or their axes, in r²SCAN+rVV10, PBEsol and the LDA: 20 changes are off by 23%, 24% and 26% of their mean size (mark 50%); the sign is right in 20, 20 and 20 of 20 (mark 80%). That passes. Scored again afterwards, with each polar cell's own permittivity: 20 changes are off by 24%, 26% and 26% of their mean size; the sign is right in 20, 19 and 20 of 20.", "Anatase's soft mode under strain, with no measurement on strained rutile, in r²SCAN+rVV10, PBEsol and the LDA: 3 changes are off by 113%, 121% and 62% of their mean size (mark 50%); the sign is right in 3, 3 and 3 of 3 (mark 100%). That misses.", "SrTiO₃'s permittivity between ±1 MV/cm at room temperature, from a fit that is probably extrapolated, and which of two directions in rutile a field lowers more, in r²SCAN+rVV10, PBEsol and the LDA: 1 value is off by 39%, 54% and 17%, or with signs 39%, 54% and 17% (mark 30%); the sign is right in 1, 1 and 1 of 1 (mark 100%). That misses.", "Undoped oxides' soft modes at room temperature, in r²SCAN+rVV10, PBEsol and the LDA: 11 values are off by a mean 17%, 27% and 15%, or with signs −14%, −27% and −9% (mark 15%). That misses.", "Lattice constants from rutile to RuO₂, IrO₂ and SnO₂, in r²SCAN+rVV10, PBEsol and the LDA: 6 changes are off by 10%, 17% and 16% of their mean size (mark 20%); the sign is right in 6, 6 and 6 of 6 (mark 100%). That passes.", "Undoped oxides' lattice constants at room temperature, in r²SCAN+rVV10, PBEsol and the LDA: 12 values are off by a mean 0.2%, 0.3% and 1.2%, or with signs −0.2%, −0.3% and −1.2% (mark 0.5%). That passes.", "Undoped oxides' optical permittivity, which for the first method is PBEsol's on its structure, in r²SCAN+rVV10, PBEsol and the LDA: 7 values are off by a mean 15%, 16% and 15%, or with signs 15%, 16% and 15% (mark 10%). That misses.", "Undoped oxides' gaps, mostly optical ones, in HSE06, the dielectric-dependent hybrid, r²SCAN+rVV10, PBEsol and the LDA: 18 values are off by a mean 8%, 6%, 29%, 42% and 40%, or with signs −2.6%, 3.0%, −29%, −42% and −40% (mark 10%); 11 changes are off by 38%, 20%, 38%, 48% and 43% of their mean size (mark 50%); the sign is right in 10, 11, 10, 9 and 10 of 11 (mark 80%). That passes.", "A ferroelectric cell's permittivity is that of one frozen domain. So a dopant or strain that makes it more polar can lower it here, and yet raise it at room temperature, by bringing the Curie point nearer. No such permittivity has a check against measurements.", "A finer k-mesh moved a soft mode's force constant by up to 0.1 eV/Å² in rutile, anatase and SrTiO₃, which is about 3% of a permittivity of 100, and 30% of one of 1,000. Equivalent axes can differ by as much. Four cases were repeated whole on finer meshes, which moved their gaps by under 1%.", "In the first 63 repeats in Quantum ESPRESSO, with other potentials, PBEsol's 1/ε differed by a median 3%. Soft crystals differed more: KTaO₃'s permittivity was about 330 here and 2,500 there, and BaO's 109 and 75.", "The learned potential slightly favours polar forms. Of the first 135 cells that were searched again from another seed, two ended lower, by 1 and 4 meV per formula unit. "], "static_permittivity_normal_to_the_film": {"r²SCAN+rVV10": 64.5, "PBEsol": 72.3, "LDA": 60.4}, "static_permittivity_along_a_b_c": {"r²SCAN+rVV10": [64.5, 48.4, 26.5], "PBEsol": [72.3, 52.1, 28.1], "LDA": [60.4, 45.3, 26.2]}, "mean_static_permittivity": {"r²SCAN+rVV10": 46.5, "PBEsol": 50.9, "LDA": 44.0}, "optical_permittivity_along_a_b_c": {"PBEsol on the r²SCAN+rVV10 structure": [6.77, 6.98, 6.26], "PBEsol": [6.75, 6.97, 6.25], "LDA": [6.8, 7.01, 6.26]}, "normal to the film": {"static_permittivity's_numerical_range": {"r²SCAN+rVV10": [63.5, 65.5], "PBEsol": [71.0, 73.6], "LDA": [59.5, 61.3]}, "permittivity_between_fields_of_±1_MV_per_cm": {"r²SCAN+rVV10": 63.8, "PBEsol": 71.5, "LDA": 59.9}, "polarisation_gained_in_each_field_uC_per_cm2": {"r²SCAN+rVV10": [5.56, 5.56], "PBEsol": [6.24, 6.24], "LDA": [5.21, 5.21]}, "energy_stored_in_each_field_J_per_cm3": {"r²SCAN+rVV10": [2.75, 2.75], "PBEsol": [3.1, 3.1], "LDA": [2.59, 2.59]}}, "soft_mode_along_a_b_c_per_cm": {"r²SCAN+rVV10": [219, 262, 351], "PBEsol": [204, 249, 337], "LDA": [218, 260, 357]}, "its_share_of_the_ions'_permittivity": {"r²SCAN+rVV10": [0.85, 0.75, 1.0], "PBEsol": [0.86, 0.74, 1.0], "LDA": [0.8, 0.68, 1.0]}, "the_cell's_lowest_and_highest_optical_vibration_per_cm": {"PBEsol": [60, 818]}, "gap_eV": {"r²SCAN+rVV10": 2.53, "PBEsol": 2.12, "LDA": 2.08, "HSE06": 3.67, "dielectric-dependent hybrid": 3.48}, "dielectric-dependent_hybrid's_share_of_exact_exchange": 0.15, "space_group": {"r²SCAN+rVV10": "Imma", "PBEsol": "Imma", "LDA": "Imma"}, "a_b_c_A": {"r²SCAN+rVV10": [3.806, 3.737, 9.433], "PBEsol": [3.802, 3.732, 9.457], "LDA": [3.773, 3.705, 9.367]}, "angles_deg": {"r²SCAN+rVV10": [90.0, 90.0, 90.0], "PBEsol": [90.0, 90.0, 90.0], "LDA": [90.0, 90.0, 90.0]}, "volume_per_formula_unit_A3": {"r²SCAN+rVV10": 33.54, "PBEsol": 33.55, "LDA": 32.73}, "mean_polar_shift_of_Ti_along_a_b_c_A": {"r²SCAN+rVV10": [0.0, 0.0, 0.0], "PBEsol": [0.0, 0.0, 0.0], "LDA": [0.0, 0.0, 0.0]}, "as_a_film": {"normal_along_a_b_c": [1.0, 0.0, 0.0], "mean_stress_in_the_plane_GPa": {"r²SCAN+rVV10": -3.4, "PBEsol": -3.1, "LDA": -3.4}, "energy_over_the_stress-free_cell_meV_per_formula_unit": {"r²SCAN+rVV10": 6.7, "PBEsol": 6.5, "LDA": 6.8}}, "what_explains_them_in_r²SCAN+rVV10": {"by_element": {"Ti": {"mean_bond_A": 1.939, "shortest_bond_A": 1.911, "coordination": 6.0, "largest_shift_A": 0.02, "mean_PBEsol_born_charge_along_a_b_c_e": [6.44, 6.7, 5.71]}, "O": {"largest_shift_A": 0.01, "mean_PBEsol_born_charge_along_a_b_c_e": [-3.22, -3.35, -2.86]}}, "framework's_bonds": {"ideal": 48, "lost": 0, "new": 0}, "valence_edge": {"over_the_mean_potential_at_the_oxygen_cores_eV": 122.31, "elements'_shares": {"O": 0.97}}, "conduction_edge": {"over_the_mean_potential_at_the_oxygen_cores_eV": 124.84, "elements'_shares": {"Ti": 0.98}}}, "changes": {"from": "anatase TiO₂, as a (100) film at 0% biaxial strain", "1000 over the static permittivity normal to the film": {"r²SCAN+rVV10": -1.9, "PBEsol": -2.1, "LDA": -2.2, "methods_agree_on_the_sign": "yes"}, "1000 over the mean static permittivity": {"r²SCAN+rVV10": 0.5, "PBEsol": 0.4, "LDA": 0.3, "methods_agree_on_the_sign": "too close to tell"}, "the permittivity between fields of ±1 MV/cm normal to the film": {"r²SCAN+rVV10": 6.4, "PBEsol": 8.7, "LDA": 6.9, "methods_agree_on_the_sign": "yes"}, "the gap, in eV": {"r²SCAN+rVV10": -0.02, "PBEsol": -0.02, "LDA": -0.03, "HSE06": -0.02, "dielectric-dependent hybrid": -0.02, "methods_agree_on_the_sign": "too close to tell"}}, "r²SCAN+rVV10_structure": {"cell_A": [[3.806, 3.737, 0.0], [3.806, -3.737, 0.0], [0.0, 0.0, -9.433]], "fractional_positions": {"Ti": "0.0000 0.5000 0.5019; 0.5000 0.0000 0.5019; 0.2500 0.2500 0.2481; 0.0000 0.0000 0.0019; 0.2500 0.7500 0.7481; 0.7500 0.2500 0.7481; 0.7500 0.7500 0.2481; 0.5000 0.5000 0.0019", "O": "0.0000 0.5000 0.2907; 0.0000 0.5000 0.7093; 0.0000 0.0000 0.7907; 0.5000 0.0000 0.2907; 0.2500 0.2500 0.0407; 0.2500 0.2500 0.4593; 0.5000 0.0000 0.7093; 0.0000 0.0000 0.2093; 0.2500 0.7500 0.5407; 0.2500 0.7500 0.9593; 0.5000 0.5000 0.7907; 0.7500 0.2500 0.5407; 0.7500 0.7500 0.0407; 0.7500 0.7500 0.4593; 0.7500 0.2500 0.9593; 0.5000 0.5000 0.2093"}}, "run_times": ["a search with the learned potential PET-MAD, 2 runs (24 atoms): 60 to 72 s each on 16 vCPUs (AMD EPYC).", "PBEsol relaxation in VASP, 4 runs (24 atoms): 103 to 194 s each on 16 vCPUs (AMD EPYC, Intel Xeon).", "PBEsol forces on displaced atoms in VASP, 2 runs (24 atoms): 558 to 582 s each on 16 vCPUs (AMD EPYC).", "r²SCAN+rVV10 relaxation in VASP, 2 runs (24 atoms): 640 to 716 s each on 16 vCPUs (AMD EPYC, Intel Xeon).", "PBEsol permittivity and Born charges by perturbation theory in VASP, 3 runs (24 atoms): 610 to 895 s each on 16 vCPUs (AMD EPYC).", "r²SCAN+rVV10 forces on displaced atoms in VASP, 3 runs (24 atoms): 689 to 1,147 s each on 16 vCPUs (AMD EPYC).", "r²SCAN+rVV10 relaxation under constant forces in VASP (24 atoms): 530 s on 16 vCPUs (Intel Xeon).", "r²SCAN+rVV10 levels on a fine mesh in VASP (24 atoms): 544 s on 16 vCPUs (Intel Xeon).", "PBEsol relaxation under constant forces in VASP (24 atoms): 116 s on 16 vCPUs (AMD EPYC).", "PBEsol levels on a fine mesh in VASP, 3 runs (24 atoms): 165 to 258 s each on 16 vCPUs (AMD EPYC, Intel Xeon).", "LDA relaxation in VASP, 2 runs (24 atoms): 190 to 292 s each on 16 vCPUs (AMD EPYC, Intel Xeon).", "LDA forces on displaced atoms in VASP, 2 runs (24 atoms): 302 to 507 s each on 16 vCPUs (AMD EPYC).", "LDA permittivity and Born charges by perturbation theory in VASP (24 atoms): 472 s on 16 vCPUs (Intel Xeon).", "LDA relaxation under constant forces in VASP (24 atoms): 142 s on 16 vCPUs (AMD EPYC).", "LDA levels on a fine mesh in VASP (24 atoms): 212 s on 16 vCPUs (AMD EPYC).", "HSE06 single point in VASP, 2 runs (24 atoms): 485 to 591 s each on 32 vCPUs (AMD EPYC).", "dielectric-dependent hybrid single point in VASP (24 atoms): 442 s on 32 vCPUs (AMD EPYC)."]}